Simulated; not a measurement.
{"formula": "YMn6Sn4Ge2", "space_group": "P6/mmm", "property": "orbital make-up of the electronic states", "method": {"name": "r²SCAN, with Löwdin's projections of the states", "program": "our DFT code", "known_error": "In our tests on 61 crystals, our DFT code and VASP agreed within 0.05 eV on a centre and 1 point on a share nine times in ten, but another choice of orbitals often changes a share by 10 to 60% of itself, and typically moves a centre by 0.1 eV, or by 0.3 for an early metal's d and 0.7 for a metal's p."}, "notes": ["Our DFT code projects the states on free atoms' orbitals, made orthogonal by Löwdin's method, and our own script averages over energy, so counts and shares are approximate.", "A shell's centre is the mean energy of the middle 80% of its filled states, over all its element's atoms, and its marks are the means around their 10% and 90% points. Its count includes its share of the bonds, so a formally empty shell has one too.", "Energies are from the Fermi level, and states are counted down to −12 eV, or −17 for Y 4d, Sn 5s, Sn 5p, Ge 4s and Ge 4p. A shell may have gaps between its marks, so its centre is a mean and needn't be a level. Weight in a distant band can pull a mark far out, and the centre too.", "Densities of states are of both spins, and are converged to about 5%, except beside narrow peaks and in dips. Those at the Fermi level are averaged over about 0.1 eV, so beside a steep edge they take in its tail.", "The rest of the states lies in shells that aren't named, such as most elements' outer s, or in no orbital, as between the atoms. Most metals' empty p shells aren't projected on, so their neighbours' counts and shares take in part of that weight.", "The d shell of Y is wide enough to take in part of the neighbours' states, so its weight in the filled states and at the Fermi level can be too high.", "These states are calculated without spin–orbit coupling, which would split Sn 5p.", "The remaining notes are on the crystal's structure and ground state.", "r²SCAN puts grey tin, the reference for Sn, about 0.1 eV per atom too far below white tin, the metal (against the real difference in Mehl et al., arXiv:2010.07168). So a metal's formation energy can be about 0.1 eV too high for each Sn atom, as our fit to measured intermetallics also finds, with a wide scatter. That changes its energy above the hull only where elemental Sn is a competing phase.", "r²SCAN can give a metal moments that are too large, or that the real one lacks, and can choose the wrong order.", "r²SCAN's large moments on Mn made several metals' volumes over 5% too large in our tests."], "caution": "The crystal's structure or ground state is in some doubt; see the notes after the results.", "structure": {"cell": {"a": 5.525, "c": 8.8}, "sites": [["Y", "1a", 0, 0, 0], ["Mn", "6i", 0.5, 0, 0.2307], ["Sn", "2d", "1/3", "2/3", 0.5], ["Sn", "2e", 0, 0, 0.3377], ["Ge", "2c", "1/3", "2/3", 0]], "relaxed_in": "r²SCAN", "starting_structure": "a calculated one from the Materials Project"}, "values": {"filled_shells": {"Y 4d": {"electrons_per_atom": 2.3, "centre_eV": -2.7, "lower_mark_eV": -7.9, "upper_mark_eV": -0.5}, "Mn 3d": {"electrons_per_atom": 5.7, "centre_eV": -2.71, "lower_mark_eV": -4.3, "upper_mark_eV": -0.7}, "Sn 5s": {"electrons_per_atom": 1.5, "centre_eV": -7.56, "lower_mark_eV": -10.5, "upper_mark_eV": -2.8}, "Sn 5p": {"electrons_per_atom": 2.9, "centre_eV": -3.42, "lower_mark_eV": -7.8, "upper_mark_eV": -0.8}, "Ge 4s": {"electrons_per_atom": 1.5, "centre_eV": -9.2, "lower_mark_eV": -10.7, "upper_mark_eV": -4.8}, "Ge 4p": {"electrons_per_atom": 3.2, "centre_eV": -3.4, "lower_mark_eV": -6.0, "upper_mark_eV": -0.9}}, "states_at_the_fermi_level_per_eV_per_atom": 0.52, "mean_states_per_eV_per_atom_in_ranges_from_the_fermi_level": {"−1.5 to 0 eV": 0.61, "−0.3 to 0 eV": 0.65, "0 to 0.3 eV": 0.51, "0 to 1.5 eV": 0.58}, "shares_at_the_fermi_level_percent": {"Mn 3d": 61, "Sn 5p": 17, "Y 4d": 7, "Ge 4p": 7, "Sn 5s": 2, "Ge 4s": 1, "the rest": 7}, "states_at_the_fermi_level_per_eV_per_atom_of_its_element": {"Y 4d": 0.45, "Mn 3d": 0.69, "Sn 5s": 0.027, "Sn 5p": 0.28, "Ge 4s": 0.021, "Ge 4p": 0.22}}, "ground_state": {"method": "r²SCAN", "program": "our DFT code", "energy_above_hull_meV_per_atom": 11, "magnetic_order": "antiferromagnetic"}, "notes_on_the_results": {"notes": ["Within 1.5 eV of the Fermi level the density of states, per eV and atom and averaged over about 0.1 eV, is highest (0.76) at +1.40 eV. Within 1.5 eV of the Fermi level it is lowest (0.45) at +0.60 eV.", "The remaining notes are on the crystal's structure and ground state.", "In its magnetic order, a distortion strains the crystal by up to 0.6% and shifts atoms by up to 0.05 Å, which is averaged out in the structure that is given."]}, "run_times": {"this_property": ["Our DFT code, r²SCAN single point with density of states (26 atoms, 245 k-points, 1,352-point k-mesh for the density of states, spin-polarised): 8.9 min on 16 vCPUs (AMD EPYC)."]}}